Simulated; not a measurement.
{"formula": "CsAuTe", "space_group": "Pmma", "property": "Mössbauer parameters", "of": {"nucleus": "197Au"}, "method": {"name": "r²SCAN+rVV10", "program": "dft", "known_error": "Those of linear gold(I) were 11 to 38% too small, and those of square-planar gold(III) up to 1.9 mm/s off, most of all where the measured one is near zero."}, "notes": ["Spin–orbit coupling is left out, which can move the gradients at and beside Au and Te. In our tests it moved some heavy elements' by next to nothing, and Bi's in Bi₂Se₃ by over half.", "The line was fitted to shifts from −1.47 to +2.45 mm/s, so one outside that range may be further off.", "The remaining notes are on the crystal's structure and ground state.", "The gap in r²SCAN+rVV10 is typically 20 to 30% too narrow, by our tests.", "With spin–orbit coupling a gap in r²SCAN+rVV10 is usually too narrow, so it needn't be nearer the real one than the gap without."], "caution": "The crystal's structure or ground state is in some doubt; see the notes after the results.", "values": {"sites": {"Au": {"isomer_shift_mm_per_s": null, "quadrupole_splitting_mm_per_s": -4.81, "Vzz_1e21_V_per_m2": -44.7, "asymmetry": 0.31, "Vzz_axis": "towards a neighbouring Te"}}}, "structure": {"cell": {"a": 6.051, "b": 5.32, "c": 7.247}, "sites": [["Cs", "2e", 0.25, 0, 0.2882], ["Au", "2b", 0, 0.5, 0], ["Te", "2f", 0.25, 0.5, 0.7054]], "relaxed_in": "r²SCAN+rVV10", "starting_structure": "a measured one from the Crystallography Open Database"}, "ground_state": {"method": "r²SCAN+rVV10", "program": "dft", "energy_above_hull_meV_per_atom": 0, "magnetic_order": "none"}, "notes_on_the_results": {"notes": ["The parameters are for atoms at rest. Velocities are for the γ ray of 77.3 keV. The splitting has the sign of eQVzz, for the ground level's tabulated quadrupole moment Q of +547 mb (Stone, IAEA, INDC(NDS)-0833, 2021).", "At Au the isomer shift comes out as +2.60 mm/s.", "By Löwdin's projections in the DFT code, Au's d orbitals hold 9.73 electrons, and dxy + dx²−y² − (dxz + dyz)/2 − dz² is +0.14, with z along the axis of Vzz. These counts move charge from anions to cations, so they compare only between sites with like neighbours, and to about 0.03 electron. A positive imbalance makes Vzz more positive, but uneven p orbitals, which aren't counted, often outweigh it.", "The isomer shift is against a source in Pt, from the density at the nucleus by a straight line that is fitted to the measured shifts of 12 sites. It misses those by nearly a fifth of their range, so the shift isn't given as a value.", "The remaining notes are on the crystal's structure and ground state.", "Learned potentials relaxed some other structures of this formula and put them higher, and DFT didn't calculate them, so one may still be lower."]}, "run_times": {"this_property": ["r²SCAN+rVV10 single point with electric field gradients (6 atoms, 180 k-points): 17 s on 4 vCPUs (Intel Xeon).", "r²SCAN+rVV10 single point (6 atoms, 180 k-points): 18 s on 4 vCPUs (AMD EPYC).", "Together these used 2.3 vCPU-minutes."]}}